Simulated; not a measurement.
{"formula": "CaHgTi2O6", "space_group": "C2/c", "property": "electric field gradients and quadrupole couplings", "method": {"name": "r²SCAN", "program": "dft", "known_error": "These runs use's own PAW data, which differ from the ground state's."}, "notes": ["The gradients are for atoms at rest. Vzz is the tensor's principal value of largest size. A coupling is the size of eQVzz/h, for the isotope's tabulated quadrupole moment Q (Stone, IAEA, INDC(NDS)-0833, 2021). A site's number counts its element's sites in the structure's order.", "Spin–orbit coupling is left out, which can move the gradients at and beside Hg. In our tests it moved some heavy elements' by next to nothing, and Bi's in Bi₂Se₃ by over half.", "We haven't compared a gradient at Hg with measurement, so the known error doesn't cover it.", "The remaining notes are on the crystal's structure and ground state.", "In a wide-gap oxide of Ti, V, Nb, Ta, Mo or W, the gap in r²SCAN is typically 0 to 15% below the measured edge of absorption, by our tests."], "caution": "Some of these results are doubtful; see the notes after them.", "structure": {"cell": {"a": 9.544, "b": 10.654, "c": 6.253, "beta": 115.11}, "sites": [["Ca", "4e", 0, 0.092, 0.25], ["Hg", "4e", 0, 0.7527, 0.25], ["Ti", "8f", 0.1544, 0.4235, 0.2013], ["O", "8f", 0.1131, 0.2581, 0.1102], ["O", "8f", 0.1129, 0.4554, 0.4624], ["O", "8f", 0.1411, 0.0665, 0.662]], "relaxed_in": "r²SCAN", "starting_structure": "a calculated one from the Alexandria database"}, "values": {"sites": {"Ca": {"Vzz_1e21_V_per_m2": 2.66, "asymmetry": 0.86, "isotope": "43Ca", "quadrupole_coupling_size_MHz": 2.62, "highest_NQR_line_MHz": 0.518}, "Hg": {"Vzz_1e21_V_per_m2": -49.0, "asymmetry": 0.09, "Vzz_axis": "towards a neighbouring O", "isotope": "201Hg", "quadrupole_coupling_size_MHz": 459, "highest_NQR_line_MHz": 230}, "Ti": {"Vzz_1e21_V_per_m2": -2.06, "asymmetry": 0.75, "isotope": "49Ti", "quadrupole_coupling_size_MHz": 12.3, "highest_NQR_line_MHz": 2.48}, "O1": {"Vzz_1e21_V_per_m2": 10.4, "asymmetry": 0.35, "isotope": "17O", "quadrupole_coupling_size_MHz": 6.41, "highest_NQR_line_MHz": 1.88}, "O2": {"Vzz_1e21_V_per_m2": -2.31, "asymmetry": 0.61, "isotope": "17O", "quadrupole_coupling_size_MHz": 1.43, "highest_NQR_line_MHz": 0.403}, "O3": {"Vzz_1e21_V_per_m2": 1.69, "asymmetry": 0.71, "isotope": "17O", "quadrupole_coupling_size_MHz": 1.05, "highest_NQR_line_MHz": 0.29}}}, "ground_state": {"method": "r²SCAN", "program": "dft", "energy_above_hull_meV_per_atom": 55, "magnetic_order": "none"}, "notes_on_the_results": {"notes": ["Where the asymmetry is near 1, Vzz's sign and axis say little."]}, "run_times": {"this_property": ["r²SCAN single point with electric field gradients (20 atoms, 144 k-points): 45 s on 4 vCPUs (Intel Xeon)."]}}